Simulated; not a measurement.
{"formula": "La2CoPtO6", "space_group": "P2_1/c", "property": "altermagnetism and spin splitting", "method": {"name": "r²SCAN+U (U = 2.3 eV on Co)", "program": "dft", "known_error": "Its classing of a given order agreed with a second analysis for all 137 antiferromagnets in our tests, so it is as sure as the calculated order and structure."}, "notes": ["The values leave out spin–orbit coupling.", "The remaining notes are on the crystal's structure and ground state.", "In our tests on oxides, the gap in r²SCAN with a U missed measured ones by 0.5 eV on average, and was about as often too wide as too narrow.", "r²SCAN+U can choose the wrong magnetic order, or give one to a crystal that really has none."], "values": {"is_altermagnet": false, "largest_spin_moment_within_a_sphere_μB": 2.56, "best_other_order_less_best_altermagnet_meV_per_magnetic_atom": -4.5}, "measured": ["Measured: ordered moment 2.8 μB (monoclinic double perovskite, for Co, 12 K, neutron powder diffraction)."], "structure": {"cell": {"a": 5.576, "b": 5.719, "c": 9.688, "beta": 125.13}, "sites": [["La", "4e", 0.2385, 0.0482, 0.7501], ["Co", "2a", 0, 0, 0], ["Pt", "2d", 0.5, 0, 0.5], ["O", "4e", 0.1611, 0.2022, 0.4543], ["O", "4e", 0.251, 0.7105, 0.4518], ["O", "4e", 0.3403, 0.024, 0.2521]], "relaxed_in": "r²SCAN+U (U = 2.3 eV on Co)", "starting_structure": "a calculated one from the Open Quantum Materials Database"}, "ground_state": {"method": "r²SCAN+U", "program": "dft", "energy_above_hull_meV_per_atom": 0, "magnetic_order": "antiferromagnetic"}, "notes_on_the_results": {"notes": ["In the calculated order, spins are opposed in all of the Co–Co pairs at 5.58 Å and in half at 5.63 Å. The real crystal's pattern can be another.", "It isn't an altermagnet, since a translation takes one spin's atoms to the other's, which makes the two spins' bands the same at every k-point. Of the orders that were searched, the best altermagnet lies 4.5 meV per Co higher. That compares the best order of each sort on the structure and k-points of the search's rougher runs, and so leaves out what each gains by relaxing."]}}